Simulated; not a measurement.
{"series": "Hf0.75Zr0.25O2 with n uncompensated anion vacancies, in a cell of 32 formula units, stress-free", "what_changes": "the number n", "about": "These values are gathered from the members' own records, and the series may have further members that aren't given here. A pair of members is compared in the methods that have both. The methods disagree on it if two put it in opposite orders, each by more than any stated margin, and it's otherwise too close to tell if one is within that margin. Signs are counted likewise. A percentage is null where the mean size is within the margin. Agreement between methods doesn't show that they're right.", "quantities": [{"quantity": "the monoclinic (P2₁/c) phase's energy over the polar phase's, in meV per formula unit"}, {"quantity": "the tetragonal (P4₂/nmc) phase's energy over the polar phase's, in meV per formula unit"}, {"quantity": "the polar phase's gap, in eV", "methods_and_checks": ["DFT, from structures that the learned potential PET-MAD proposed. Each semilocal functional has its own relaxations, and any other method is a single point on those of r²SCAN+rVV10. The gap counts a defect's level. The nearest checks against measurements follow. The HSE06 gap, against a film of Hf0.5Zr0.5O2: 6% too high on 1 value (mark 10%). This met our marks."], "agreement": {"margin": 0.03, "all methods": {"on_each_pair's_order": {"agree": 10, "disagree": 0}}, "r²SCAN against r²SCAN+rVV10": {"on_each_pair's_order": {"agree": 10, "disagree": 0}, "mean_difference": -0.016, "mean_absolute_difference_as_percent_of_the_mean_size": 0.8}, "PBEsol against r²SCAN+rVV10": {"on_each_pair's_order": {"agree": 10, "disagree": 0}, "mean_difference": -0.35, "mean_absolute_difference_as_percent_of_the_mean_size": 17.1}, "LDA against r²SCAN+rVV10": {"on_each_pair's_order": {"agree": 10, "disagree": 0}, "mean_difference": -0.362, "mean_absolute_difference_as_percent_of_the_mean_size": 17.6}, "HSE06 against r²SCAN+rVV10": {"on_each_pair's_order": {"agree": 10, "disagree": 0}, "mean_difference": 0.7, "mean_absolute_difference_as_percent_of_the_mean_size": 34.1}}}, {"quantity": "the barrier to uniform reversal by the tetragonal structure, in meV per formula unit"}, {"quantity": "the barrier to uniform reversal across the cation planes, in meV per formula unit"}, {"quantity": "the barrier on the lowest free path found, in meV per formula unit"}, {"quantity": "the polarisation that reverses by the tetragonal structure, in μC/cm²", "methods_and_checks": ["DFT, from structures that the learned potential PET-MAD proposed. Each semilocal functional has its own relaxations, and any other method is a single point on those of r²SCAN+rVV10. The nearest checks against measurements follow, for r²SCAN+rVV10. The polarisation by the tetragonal route, against spontaneous ones inferred from Y-doped HfO2 films: 12% off on 3 values (mark 20%). This met our marks. That polarisation, against √3 times the remanent one of (111) HfO2 films with Ce, Y or Zr: 2.1 times as large on 5 values (mark 20%); the changes are 46% off; 2 of 2 go the right way. This missed our marks. A remanent value counts only the part of a film that is polar and switches."], "agreement": {"margin": 0.3, "all methods": {"on_each_pair's_order": {"agree": 5, "disagree": 0, "too_close_to_tell": 1}}, "r²SCAN against r²SCAN+rVV10": {"on_each_pair's_order": {"agree": 5, "disagree": 0, "too_close_to_tell": 1}, "mean_difference": -1.95, "mean_absolute_difference_as_percent_of_the_mean_size": 3.6}, "PBEsol against r²SCAN+rVV10": {"on_each_pair's_order": {"agree": 5, "disagree": 0, "too_close_to_tell": 1}, "mean_difference": 0.675, "mean_absolute_difference_as_percent_of_the_mean_size": 1.2}, "LDA against r²SCAN+rVV10": {"on_each_pair's_order": {"agree": 5, "disagree": 0, "too_close_to_tell": 1}, "mean_difference": 3.15, "mean_absolute_difference_as_percent_of_the_mean_size": 5.8}}}, {"quantity": "the polarisation that reverses across the cation planes, in μC/cm²", "methods_and_checks": ["DFT, from structures that the learned potential PET-MAD proposed. Each semilocal functional has its own relaxations, and any other method is a single point on those of r²SCAN+rVV10. The nearest checks against measurements follow, for r²SCAN+rVV10. The polarisation by the tetragonal route, against spontaneous ones inferred from Y-doped HfO2 films: 12% off on 3 values (mark 20%). This met our marks. That polarisation, against √3 times the remanent one of (111) HfO2 films with Ce, Y or Zr: 2.1 times as large on 5 values (mark 20%); the changes are 46% off; 2 of 2 go the right way. This missed our marks. A remanent value counts only the part of a film that is polar and switches."], "agreement": {"margin": 0.3, "all methods": {"on_each_pair's_order": {"agree": 10, "disagree": 0}}, "r²SCAN against r²SCAN+rVV10": {"on_each_pair's_order": {"agree": 10, "disagree": 0}, "mean_difference": 1.42, "mean_absolute_difference_as_percent_of_the_mean_size": 2.1}, "PBEsol against r²SCAN+rVV10": {"on_each_pair's_order": {"agree": 10, "disagree": 0}, "mean_difference": -0.48, "mean_absolute_difference_as_percent_of_the_mean_size": 0.7}, "LDA against r²SCAN+rVV10": {"on_each_pair's_order": {"agree": 10, "disagree": 0}, "mean_difference": -0.96, "mean_absolute_difference_as_percent_of_the_mean_size": 1.4}}}]}